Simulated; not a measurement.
{"formula": "Na2LiBiBr6", "space_group": "R3", "property": "refractive index and optical absorption", "method": {"name": "r²SCAN with spin–orbit coupling, by independent particles, with the shift that would give HSE06's gap without the coupling, and without excitons, local fields or phonons", "program": "dft", "known_error": "In our tests it missed 15 measured gaps of compounds of Tl, Pb or Bi by 0.4 eV on average, mostly too low, and eight refractive indices were 4% too high."}, "notes": ["Each transition is smeared by 0.1 eV, which limits how well an onset is placed.", "The remaining notes are on the crystal's structure and ground state.", "Without spin–orbit coupling, the gap in r²SCAN+rVV10 of a compound of Pb, Bi or Po can be far wider than the real one, as it is in PbTe and Bi₂Te₃.", "With spin–orbit coupling a gap in r²SCAN+rVV10 is usually too narrow, so it needn't be nearer the real one than the gap without."], "structure": {"cell": {"a": 7.072, "c": 20.725}, "sites": [["Na", "3a", 0, 0, 0], ["Na", "3a", 0, 0, 0.495], ["Li", "3a", 0, 0, 0.6681], ["Bi", "3a", 0, 0, 0.3181], ["Br", "9b", 0.0117, 0.3268, 0.5819], ["Br", "9b", 0.0015, 0.6459, 0.0707]], "relaxed_in": "r²SCAN+rVV10", "starting_structure": "a calculated one from the Alexandria database"}, "values": {"refractive_index_at_long_wavelengths": 2.0, "electronic_permittivity": 4.0, "refractive_index_at_589_nm": 2.12, "refractive_index_at_589_nm_by_polarisation": {"across c": 2.14, "along c": 2.09}, "birefringence_at_long_wavelengths": 0.044, "birefringence_at_589_nm": 0.055, "abbe_number": 9.3, "onset_of_direct_absorption_at_1_per_μm_eV": 3.32, "onset_above_band_gap_eV": 0.04, "onset_of_direct_absorption_at_10_per_μm_eV": 3.32, "direct_absorption_at_589_nm_per_μm": 0, "efficiency_of_an_ideal_solar_cell_0.5_μm_thick_by_direct_absorption_percent": 2.1}, "ground_state": {"method": "r²SCAN+rVV10", "program": "dft", "energy_above_hull_meV_per_atom": 15, "magnetic_order": "none"}, "notes_on_the_results": {"notes": ["Every transition is moved up by 0.43 eV, which without the coupling would make the least direct gap 4.34 eV, as in HSE06. The coupling narrows r²SCAN's least direct gap by 1.02 eV, to 2.89 eV, which the shift makes 3.32 eV. It narrows r²SCAN's band gap by 1.00 eV, and the same change turns the 4.28 eV in HSE06 into 3.28 eV.", "Up to 10 eV, the mean ε₂, smoothed by 0.1 eV, has peaks of 5.0 at 3.5 eV, 3.9 at 4.4 eV, 4.3 at 5.2 eV and 5.0 at 6.0 eV.", "Without the coupling, by the same functional and shift, absorption would reach 1 per μm at 4.34 eV, which is 0.06 eV above its band gap of 4.28 eV; the index at 589 nm would be 2.04; the Abbe number would be 16.2; a film's efficiency would be 0.0%."]}, "run_times": {"this_property": ["r²SCAN single point, 2 runs (10 atoms): 9 s (50 k-points) and 18 s (162 k-points) on 4 vCPUs (Intel Xeon).", "r²SCAN single point with band energies, 3 runs (10 atoms, 50 k-points): from 11 s (bands at 26 k-points) to 19 s (bands at 37 k-points) on 4 vCPUs (Intel Xeon), summing to 44 s.", "HSE06 single point with band energies (10 atoms, 25 k-points, bands at 5 k-points): 19 s on 16 vCPUs (AMD EPYC).", "r²SCAN+SOC single point with band energies (10 atoms, 50 k-points, with a search for the band edges over many further k-points): 10 s on 16 vCPUs (Intel Xeon).", "r²SCAN+SOC single point with independent-particle optics (10 atoms, 81 k-points, 2,187-point k-mesh for the optics, 184 bands): 4.4 min on 16 vCPUs (AMD EPYC).", "r²SCAN single point with independent-particle optics (10 atoms, 81 k-points, 2,187-point k-mesh for the optics, 92 bands): 2.2 min on 16 vCPUs (Intel Xeon).", "r²SCAN single point with independent-particle optics (10 atoms, 4×4×4 k-mesh, 92 bands, k·p interpolation between the k-points): 49 s on 4 vCPUs (Intel Xeon).", "Together these used 2.0 vCPU-hours."]}}